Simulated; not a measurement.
{"formula": "SnGeSi2", "space_group": "I-42d", "property": "Seebeck coefficient against doping and temperature", "of": {"carriers": "electrons"}, "method": {"name": "Boltzmann equation at a constant relaxation time, on r²SCAN's bands with spin–orbit coupling", "program": "The DFT code and BoltzTraP2 26.3.1", "known_error": "In our tests on 18 doped crystals with gaps under 1 eV in r²SCAN, it missed 76 measured coefficients by 24 μV/K in the median, and nine in ten by under 100."}, "notes": ["BoltzTraP2 interpolated the bands from 378 k-points that symmetry leaves distinct, and misses further points near the edges by about 2 meV.", "Each mass is that of one parabolic band with as many electrons and the same conductivity or Seebeck coefficient. Those are of the electrons alone, and count the undoped crystal's own among them.", "The values without an axis are for grains of all orientations side by side.", "While one sign of carrier conducts, the coefficient depends on how the relaxation time changes with energy, and not on its length. The second set of values has scattering in proportion to the density of states, which in doped crystals missed measurements by more, nearly always falling short, and sometimes had the wrong sign.", "Doping only moves the Fermi level in the static crystal's bands, which is crude at 10²¹ per cm³. Phonon drag and polarons are left out, and whether the crystal can be so doped or so heated isn't calculated."], "caution": "Some of these results are doubtful; see the notes after them.", "values": {"net_doping_per_cm3": [1e+18, 1e+19, 1e+20, 1e+21], "seebeck_coefficient_microvolt_per_K": {"300 K": [-444, -257, -125, -51], "600 K": [-584, -393, -218, -97], "900 K": [-278, -460, -286, -135]}, "seebeck_coefficient_with_scattering_by_density_of_states_microvolt_per_K": {"300 K": [-355, -167, -49, -24], "600 K": [-465, -277, -115, -49], "900 K": [-72, -334, -177, -73]}, "seebeck_coefficient_by_axis_microvolt_per_K": {"a": {"300 K": [-435, -248, -117, -50], "600 K": [-573, -382, -210, -95], "900 K": [-306, -454, -279, -132]}, "c": {"300 K": [-504, -318, -155, -54], "600 K": [-625, -435, -244, -101], "900 K": [-199, -480, -305, -140]}}, "conductivity_over_relaxation_time_1e18_per_ohm_m_s": {"300 K": [0.1, 1.0, 9.5, 80], "600 K": [0.093, 0.93, 8.9, 80], "900 K": [0.2, 0.89, 8.5, 79]}, "conductivity_over_relaxation_time_by_axis_1e18_per_ohm_m_s": {"a": {"300 K": [0.13, 1.3, 11, 87], "600 K": [0.11, 1.1, 10, 87], "900 K": [0.22, 1.0, 9.6, 86]}, "c": {"300 K": [0.039, 0.42, 6.0, 66], "600 K": [0.057, 0.57, 6.3, 66], "900 K": [0.16, 0.64, 6.4, 66]}}, "undoped_seebeck_coefficient_microvolt_per_K": {"600 K": -56, "900 K": -51}, "undoped_seebeck_coefficient_with_scattering_by_density_of_states_microvolt_per_K": {"600 K": 126, "900 K": 122}, "undoped_seebeck_coefficient_by_axis_microvolt_per_K": {"a": {"600 K": -126, "900 K": -91}, "c": {"600 K": 135, "900 K": 48}}, "undoped_conductivity_over_relaxation_time_1e18_per_ohm_m_s": {"600 K": 0.0094, "900 K": 0.18}, "undoped_conductivity_over_relaxation_time_by_axis_1e18_per_ohm_m_s": {"a": {"600 K": 0.01, "900 K": 0.19}, "c": {"600 K": 0.0076, "900 K": 0.16}}, "undoped_carriers_of_each_sign_per_cm3": {"600 K": 5.2e+16, "900 K": 1.1e+18}, "fermi_level_above_the_conduction_band_bottom_eV": {"300 K": [-0.06, 0.01, 0.1, 0.31], "600 K": [-0.2, -0.07, 0.07, 0.29], "900 K": [-0.32, -0.18, 0.01, 0.27]}, "conductivity_mass_in_electron_masses": {"300 K": [0.28, 0.28, 0.3, 0.35], "600 K": [0.3, 0.3, 0.31, 0.35], "900 K": [0.32, 0.32, 0.33, 0.36]}, "seebeck_mass_in_electron_masses": {"300 K": [0.68, 0.72, 1.0, 1.7], "600 K": [1.0, 1.1, 1.2, 1.7], "900 K": [1.3, 1.3, 1.4, 1.7]}, "highest_power_factor_over_relaxation_time_1e10_W_per_m_K2_s": {"300 K": 21, "600 K": 75, "900 K": 140}, "doping_at_that_power_factor_per_cm3": {"300 K": 1e+21, "600 K": 1e+21, "900 K": 1e+21}, "seebeck_coefficient_at_that_power_factor_microvolt_per_K": {"300 K": -51, "600 K": -97, "900 K": -135}, "with_a_coefficient_of_at_least_100_microvolt_per_K": {"highest_power_factor_over_relaxation_time_1e10_W_per_m_K2_s": {"300 K": 16, "600 K": 74}, "doping_at_that_power_factor_per_cm3": {"300 K": 2e+20, "600 K": 9e+20}, "seebeck_coefficient_at_that_power_factor_microvolt_per_K": {"300 K": -101, "600 K": -102}}, "gap_of_these_bands_eV": 0.67}, "structure": {"cell": {"a": 5.788, "c": 11.509}, "sites": [["Sn", "4a", 0, 0, 0], ["Ge", "4b", 0, 0, 0.5], ["Si", "8d", 0.2765, 0.25, 0.125]], "relaxed_in": "r²SCAN", "starting_structure": "a calculated one from the Alexandria database"}, "ground_state": {"method": "r²SCAN", "program": "dft", "energy_above_hull_meV_per_atom": 99, "magnetic_order": "none"}, "notes_on_the_results": {"notes": ["The undoped crystal's own electrons and holes change the coefficient by 10 μV/K or more up to 10¹⁹ per cm³ at 900 K, and the second set's often at heavier doping and lower temperature too. Those values hang on the gap, and on giving electrons and holes the same relaxation time. r²SCAN usually makes a gap too narrow. HSE06 gives these bands a gap of 0.97 eV.", "The bands have a gap of 0.67 eV, against a gap of 0.74 eV without spin–orbit coupling.", "Within 0.3 eV of their bottom, the conduction bands have minima at a point near k = (0, 0, 0.39) (2 valleys), at a point near k = (0.19, 0, 1) (4 valleys, 0.07 eV higher), at the zone-boundary point k = (0.5, 0.5, 0) (2 valleys, shared by 2 bands, 0.19 eV higher) and at Γ (one valley, 0.21 eV higher). Here k is in the reciprocal axes of the conventional cell. Valleys with a barrier of under 15 meV between them count as one.", "The undoped values hang on the gap, and the coefficient above all on the assumption that electrons and holes have the same relaxation time. At 600 and 900 K the two sets disagree even in its sign, so the bands alone don't settle it. At 600 K they hold only for a perfect crystal, since a real one's defects can outnumber so few carriers. At 300 K the gap is too wide for the sums to give them.", "The highest power factor is sought among the dopings of 10¹⁷ to 10²¹ per cm³ that give the coefficient the carriers' own sign, and leave the Fermi level within 0.5 eV of the gap. At 300, 600 and 900 K it is still rising at one of those limits. At 300 and 600 K its coefficient is under 100 μV/K in size, so the carriers' own conduction of heat would leave a poor thermoelectric.", "The remaining notes are on the crystal's structure and ground state.", "At its size, the gap in r²SCAN is typically 20 to 40% too narrow, by our tests, and can be under half the real one."]}, "run_times": {"this_property": ["r²SCAN+SOC single point with band energies, 4 runs (8 atoms, 5×5×5 k-mesh): from 35 s (bands at 27 k-points) to 1.9 min (bands at 201 k-points) on 4 vCPUs (Intel Xeon), summing to 5.5 min.", "BoltzTraP2, band interpolation and Boltzmann transport (8 atoms, 18 bands, 378 irreducible k-points): 11 s on 4 vCPUs (AMD EPYC).", "BoltzTraP2, band interpolation and search for valleys (8 atoms, 18 bands, 378 irreducible k-points): 16 s on 4 vCPUs (Intel Xeon).", "Together these used 24 vCPU-minutes."]}}